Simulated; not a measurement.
{"subject": "A step of wet etching: the Si–Si bond of Si(SiH₃)₂(OH)–SiH₃, attacked in water by H₂F₃⁻, with 3 further water molecules", "context": "The cluster is a free molecule that stands for one site of silicon, with no lattice to hold it. The etchant is met in concentrated HF. Clusters and etchants are crossed systematically, so this needn't be a workable etch, and one step's rate isn't a film's etch rate.", "cluster_smiles": "O[Si:1]([SiH3])([SiH3])[SiH3:2]", "etchant_smiles": "[F-:3].F.F", "numbered_atoms": "1 is the centre, 2 leaves it, and 3 or an atom like it attacks. Protons on N, O, S and halogens are free to move, so the names are of the starting forms.", "total_charge": -1, "method": {"search": "A learned potential (OrbMol-v2), with a correction for the solvent that we fitted to DFT, searched at random for the complexes, intermediates and saddles, with protons passing directly or by way of the other molecules. It kept only paths on which the named etchant breaks the named bond, though a water may bind the centre too, and which leave the cluster's other bonds whole. So an attack by another of the molecules, on another bond or on a capping group may be faster. Most of that search ran on a quicker network that we taught to copy the potential, which then refined the lowest. All structures are closed shells, so no path by way of radicals, or of the solid's own electrons and holes, was searched.", "structures_and_vibrations": "B3LYP-D4 in PySCF, in a C-PCM continuum of water with SMD's radii (but at least 2 Å for metals), then converged the lowest candidates, followed each saddle downhill to both its ends by relaxations in short steps, and gave the vibrations, by differences of its forces. Its basis is def2-SVP on H to F, and def2-TZVP on heavier atoms without the main groups' f functions, with diffuse functions on N, chalcogens and halogens. Every structure, vibration and energy here is from DFT or beyond. ", "energies": "Final energies are single points by PySCF, in the def2-TZVPD basis with density fitting, in SMD's continuum of water at 25 °C, with SMD18's radii for Br and I and at least 2 Å for each metal. Elements past Kr have def2's scalar-relativistic core potentials, and there is no other relativity, no spin–orbit coupling and no counterpoise correction. The second continuum is C-PCM, with 1.2 times the van der Waals radii (1.32 Å for H, and at least 2.4 Å for metals) and no surface tensions. The values in a vacuum are on the same structures. There most ions with two or more negative charges don't bind their last electrons, which only the basis holds in. CCSD(T) is a composite estimate of its basis limit in a vacuum, with ωB97M-V's solvation energy added: Hartree–Fock in quadruple zeta, MP2's correlation extrapolated from triple and quadruple zeta (both by PySCF), and Psi4's DLPNO-CCSD(T) less its local MP2 in triple zeta, with its normal cut-offs, but for a tight one on pairs and looser ones on triples. The bases are jun-cc-pV(n+d)Z for H, B to F and Al to Cl, cc-pwCVnZ for the d block, and aug-cc-pwCVnZ less its highest diffuse shell for the heavier p block, with core potentials from Cu on. The d block's outer cores and the heavier p block's d shells are correlated, and other cores are frozen. On 14 small reactions of ours, the local approximation was 0.014 eV (0.6% of their mean size) from canonical CCSD(T) on average, and at most 0.04 eV (3%), and bound every complex a little too weakly.", "charges_and_bond_orders": "Charges, Wiberg's bond orders (both in intrinsic atomic orbitals) and frontier levels are ωB97M-V's in SMD. Atoms are numbered by their lines in that point's own structure, and angles are in degrees.", "free_energies": "A free energy adds to each method's energy the zero-point and thermal terms of a rigid rotor and harmonic oscillator, with Grimme's free-rotor entropy for soft modes, at 1 mol/L. Each state is the lowest arrangement that was found for it, with no symmetry number or entropy of conformers, so values are for one bond. Changes of conformer and of hydrogen bonds, the moves of protons away from an intermediate's centre or within the reactants' and products' complexes, and a metal's uptake of water are all taken to be fast.", "barriers_and_rates": "The barrier is the largest rise in free energy along the path, from the separate reactants, their complex, or any intermediate that is reached before that rise's top. B3LYP-D4, with estimated thermal terms, judges which minima off the path are so reached. But where such a minimum seemed deep enough to raise the barrier, and its way in lay within about 30 kJ/mol of that top, ωB97M-V at 25 °C settles it for all methods. Every method's barrier is along the path that is lowest by ωB97M-V, which needn't be its own lowest. Rates are Eyring's, with no tunnelling or recrossing. The continuum is that of pure water at 25 °C at every temperature, which is a rough stand-in for a hot or concentrated bath, and its own entropy is counted in the energy. Bringing molecules together costs a gas's entropy here, so a barrier from the separate reactants probably grows too fast with temperature, by roughly 15 kJ/mol in 100 K, and these rates give no reliable activation energy."}, "known_errors": "These calculations missed their check against measurements, in every method. On 31 measured rates of molecules in water, ωB97M-V's barriers are 13 kJ/mol (17%) off on average, which is over a hundredfold in rate. It orders 49 of 53 clearly different pairs of molecules' rates rightly, but its differences are about as far off as the measured ones are large. Against 19 etch rates of Si, Ge and their compounds, each taken as one site's barrier, it's 27 kJ/mol (30%) off, and orders only 16 of 21 clear pairs rightly, so it doesn't predict selectivities. Its 22 activation energies are 30 kJ/mol (51%) too low on average. No molecule tested an oxidation, fluoride's attack on Si, or any bond of Si or Ge but Si–O, and nothing tested HfO₂, ZrO₂, a low-k film or any III–V compound but AlN. For Si–Si and Si–H bonds, ωB97M-V's barriers are 4 kJ/mol (5%) off on average against five etch rates of silicon, in baths with no oxidant. In our own tests, three new searches in place of the one, with an earlier and less thorough way of following them up, moved 102 barriers by 4 kJ/mol (6%) on average, 13 of them by over 10, and by at most 26. Converging and vibrating the structures again in a triple-zeta basis on every atom moved 21 smaller cases' barriers by 1.2 kJ/mol (1.4%) on average, and by at most 4. The forces leave out the grid's response. Adding it, on a finer grid, moved 34 structures' free energies by 0.3 kJ/mol on average (0.4% of a typical barrier), and by at most 3.", "separate_reactants": {"about": "The zero of every level is the cluster alone at 1 mol/L, and the etchant together with its waters at 1 mol/L, each in the continuum.", "cluster": {"centre": "Si2", "centre's_charge": 0.52, "centre's_neighbours": [{"atoms": "Si2–Si5", "group": "SiH₃, which leaves", "length_ang": 2.355, "bond_order": 0.95, "charge": 0.36}, {"atoms": "Si2–O1", "group": "OH", "length_ang": 1.682, "bond_order": 0.74, "charge": -0.9, "hydrogen_bonds_accepted": 0, "angle_from_the_leaving_atom": 111}, {"atoms": "Si2–Si3", "group": "SiH₃", "length_ang": 2.348, "bond_order": 0.97, "charge": 0.39, "angle_from_the_leaving_atom": 110}, {"atoms": "Si2–Si4", "group": "SiH₃", "length_ang": 2.355, "bond_order": 0.95, "charge": 0.36, "angle_from_the_leaving_atom": 109}], "highest_filled_eV": -9.275, "lowest_empty_eV": 0.667}, "etchant_with_its_waters": {"molecules": "HF₂⁻ + HF + 3 H₂O", "highest_filled_eV": -11.493}}, "mechanism": "associative: the centre takes a new group, and the bond breaks afterwards", "lowest_path_found": [{"point": "the reactants' complex", "molecules": "Si₄H₁₀O + HF₂⁻ + HF + 3 H₂O", "free_energy_at_25_C_kJ_per_mol": {"ωB97M-V": 19.4, "PBE0-D3(BJ)": 14.5, "r²SCAN-D4": 9.7, "LC-ωPBE-D3(BJ)": 20.1, "ωB97M-V in C-PCM": 24.2}, "energy_without_thermal_terms_by_ωB97M-V_kJ_per_mol": -42.3, "centre": "Si2", "centre's_charge": 0.5, "centre's_neighbours": [{"atoms": "Si2–Si5", "group": "SiH₃, which leaves", "length_ang": 2.35, "bond_order": 0.97, "charge": 0.38}, {"atoms": "Si2–O1", "group": "OH", "length_ang": 1.675, "bond_order": 0.75, "charge": -0.89, "hydrogen_bonds_accepted": 1, "angle_from_the_leaving_atom": 108}, {"atoms": "Si2–Si3", "group": "SiH₃", "length_ang": 2.353, "bond_order": 0.96, "charge": 0.36, "angle_from_the_leaving_atom": 110}, {"atoms": "Si2–Si4", "group": "SiH₃", "length_ang": 2.356, "bond_order": 0.95, "charge": 0.35, "angle_from_the_leaving_atom": 109}]}, {"point": "saddle 1", "what": "Between the two ends of its descents, Si2–F7 forms, H23 moves from O9 to F8 and H24 moves from F7 to O9.", "unstable_mode_per_cm": "126i", "that_mode_mostly_changes": ["Si2–F7", "F7–H24", "O9–H23"], "free_energy_at_25_C_kJ_per_mol": {"ωB97M-V": 56.2, "PBE0-D3(BJ)": 61.3, "r²SCAN-D4": 49.1, "LC-ωPBE-D3(BJ)": 64.4, "ωB97M-V in C-PCM": 62.0}, "energy_without_thermal_terms_by_ωB97M-V_kJ_per_mol": -5.9, "centre": "Si2", "centre's_charge": 0.62, "centre's_neighbours": [{"atoms": "Si2–Si5", "group": "SiH₃, which leaves", "length_ang": 2.343, "bond_order": 0.95, "charge": 0.38}, {"atoms": "Si2–O1", "group": "OH", "length_ang": 1.69, "bond_order": 0.71, "charge": -0.87, "hydrogen_bonds_accepted": 1, "angle_from_the_leaving_atom": 118}, {"atoms": "Si2–Si3", "group": "SiH₃", "length_ang": 2.347, "bond_order": 0.95, "charge": 0.34, "angle_from_the_leaving_atom": 116}, {"atoms": "Si2–Si4", "group": "SiH₃", "length_ang": 2.395, "bond_order": 0.89, "charge": 0.26, "angle_from_the_leaving_atom": 102}, {"atoms": "Si2–F7", "group": "F", "length_ang": 2.212, "bond_order": 0.17, "charge": -0.69, "hydrogen_bonds_accepted": 1, "angle_from_the_leaving_atom": 77}], "other_changing_bonds": [{"atoms": "F7–H24", "length_ang": 1.442, "bond_order": 0.19}, {"atoms": "F8–H23", "length_ang": 1.137, "bond_order": 0.41}, {"atoms": "O9–H23", "length_ang": 1.212, "bond_order": 0.42}, {"atoms": "O9–H24", "length_ang": 1.031, "bond_order": 0.65}]}, {"point": "intermediate 1", "what": "an adduct", "molecules": "Si₄H₁₀OF⁻ + 2 HF + 3 H₂O", "free_energy_at_25_C_kJ_per_mol": {"ωB97M-V": 41.2, "PBE0-D3(BJ)": 51.2, "r²SCAN-D4": 44.4, "LC-ωPBE-D3(BJ)": 47.9, "ωB97M-V in C-PCM": 46.0}, "energy_without_thermal_terms_by_ωB97M-V_kJ_per_mol": -21.8, "centre": "Si2", "centre's_charge": 0.58, "centre's_neighbours": [{"atoms": "Si2–Si5", "group": "SiH₃, which leaves", "length_ang": 2.351, "bond_order": 0.95, "charge": 0.36}, {"atoms": "Si2–O1", "group": "OH", "length_ang": 1.901, "bond_order": 0.43, "charge": -0.81, "hydrogen_bonds_accepted": 2, "angle_from_the_leaving_atom": 94}, {"atoms": "Si2–Si3", "group": "SiH₃", "length_ang": 2.349, "bond_order": 0.95, "charge": 0.36, "angle_from_the_leaving_atom": 120}, {"atoms": "Si2–Si4", "group": "SiH₃", "length_ang": 2.351, "bond_order": 0.95, "charge": 0.36, "angle_from_the_leaving_atom": 119}, {"atoms": "Si2–F6", "group": "F", "length_ang": 1.84, "bond_order": 0.36, "charge": -0.69, "hydrogen_bonds_accepted": 0, "angle_from_the_leaving_atom": 86}], "imaginary_modes_counted_as_real_per_cm": ["10i"]}, {"point": "saddle 2", "what": "Between the two ends of its descents, Si2–Si5 breaks and H23 moves from O11 to F6.", "unstable_mode_per_cm": "56i", "that_mode_mostly_changes": ["Si2–Si5"], "free_energy_at_25_C_kJ_per_mol": {"ωB97M-V": 77.0, "PBE0-D3(BJ)": 83.3, "r²SCAN-D4": 75.9, "LC-ωPBE-D3(BJ)": 99.0, "ωB97M-V in C-PCM": 82.5}, "energy_without_thermal_terms_by_ωB97M-V_kJ_per_mol": 19.1, "centre": "Si2", "centre's_charge": 1.1, "centre's_neighbours": [{"atoms": "Si2–Si5", "group": "SiH₃, which leaves", "length_ang": 3.632, "bond_order": 0.08, "charge": -0.29}, {"atoms": "Si2–O1", "group": "OH", "length_ang": 1.667, "bond_order": 0.71, "charge": -0.88, "hydrogen_bonds_accepted": 1, "angle_from_the_leaving_atom": 68}, {"atoms": "Si2–Si3", "group": "SiH₃", "length_ang": 2.36, "bond_order": 0.93, "charge": 0.33, "angle_from_the_leaving_atom": 77}, {"atoms": "Si2–Si4", "group": "SiH₃", "length_ang": 2.361, "bond_order": 0.93, "charge": 0.32, "angle_from_the_leaving_atom": 81}, {"atoms": "Si2–F8", "group": "F", "length_ang": 1.642, "bond_order": 0.6, "charge": -0.59, "hydrogen_bonds_accepted": 0, "angle_from_the_leaving_atom": 168}], "other_changing_bonds": [{"atoms": "F6–H23", "length_ang": 1.079, "bond_order": 0.47}, {"atoms": "O11–H23", "length_ang": 1.288, "bond_order": 0.35}], "other_imaginary_modes_counted_as_real_per_cm": ["37i"]}, {"point": "intermediate 2", "what": "an intermediate with the bond broken and a new group on the centre", "molecules": "Si₃H₇OF + SiH₃⁻ + 2 HF + 3 H₂O", "free_energy_at_25_C_kJ_per_mol": {"ωB97M-V": 67.6, "PBE0-D3(BJ)": 72.7, "r²SCAN-D4": 60.9, "LC-ωPBE-D3(BJ)": 89.5, "ωB97M-V in C-PCM": 72.0}, "energy_without_thermal_terms_by_ωB97M-V_kJ_per_mol": 14.7, "centre": "Si2", "centre's_charge": 1.09, "centre's_neighbours": [{"atoms": "Si2–Si5", "group": "SiH₃, which leaves", "length_ang": 4.125, "bond_order": 0, "charge": -0.24}, {"atoms": "Si2–O1", "group": "OH", "length_ang": 1.646, "bond_order": 0.8, "charge": -0.88, "hydrogen_bonds_accepted": 1, "angle_from_the_leaving_atom": 47}, {"atoms": "Si2–Si3", "group": "SiH₃", "length_ang": 2.351, "bond_order": 0.95, "charge": 0.35, "angle_from_the_leaving_atom": 148}, {"atoms": "Si2–Si4", "group": "SiH₃", "length_ang": 2.358, "bond_order": 0.94, "charge": 0.33, "angle_from_the_leaving_atom": 71}, {"atoms": "Si2–F8", "group": "F", "length_ang": 1.644, "bond_order": 0.59, "charge": -0.6, "hydrogen_bonds_accepted": 0, "angle_from_the_leaving_atom": 100}]}, {"point": "saddle 3", "what": "Between the two ends of its descents, Si2–F7 forms, H12 moves from O1 to Si5, H22 moves from F7 to O9, H23 moves from F6 to O11, H25 moves from O9 to F6 and H29 moves from O11 to O1.", "unstable_mode_per_cm": "764i", "that_mode_mostly_changes": ["Si5–H12", "O1–H12"], "free_energy_at_25_C_kJ_per_mol": {"ωB97M-V": 65.8, "PBE0-D3(BJ)": 72.4, "r²SCAN-D4": 53.4, "LC-ωPBE-D3(BJ)": 87.0, "ωB97M-V in C-PCM": 73.7}, "energy_without_thermal_terms_by_ωB97M-V_kJ_per_mol": 17.2, "note": "By ωB97M-V, with the thermal terms, it lies under a neighbouring minimum, and so is no barrier from that side.", "centre": "Si2", "centre's_charge": 1.1, "centre's_neighbours": [{"atoms": "Si2–Si5", "group": "SiH₃, which leaves", "length_ang": 3.977, "bond_order": 0, "charge": -0.09}, {"atoms": "Si2–O1", "group": "OH", "length_ang": 1.631, "bond_order": 0.84, "charge": -0.93, "hydrogen_bonds_accepted": 1, "angle_from_the_leaving_atom": 46}, {"atoms": "Si2–Si3", "group": "SiH₃", "length_ang": 2.358, "bond_order": 0.94, "charge": 0.34, "angle_from_the_leaving_atom": 153}, {"atoms": "Si2–Si4", "group": "SiH₃", "length_ang": 2.367, "bond_order": 0.92, "charge": 0.31, "angle_from_the_leaving_atom": 72}, {"atoms": "Si2–F8", "group": "F", "length_ang": 1.654, "bond_order": 0.57, "charge": -0.61, "hydrogen_bonds_accepted": 0, "angle_from_the_leaving_atom": 99}], "other_changing_bonds": [{"atoms": "O1–H12", "length_ang": 1.155, "bond_order": 0.47}, {"atoms": "Si5–H12", "length_ang": 1.931, "bond_order": 0.44}, {"atoms": "F6–H23", "length_ang": 1.138, "bond_order": 0.41}, {"atoms": "F7–H22", "length_ang": 1.033, "bond_order": 0.53}, {"atoms": "O9–H22", "length_ang": 1.371, "bond_order": 0.29}, {"atoms": "O11–H23", "length_ang": 1.213, "bond_order": 0.42}]}, {"point": "the products' complex", "molecules": "Si₃H₇OF + HF₂⁻ + SiH₄ + 3 H₂O", "free_energy_at_25_C_kJ_per_mol": {"ωB97M-V": -79.0, "PBE0-D3(BJ)": -51.9, "r²SCAN-D4": -70.3, "LC-ωPBE-D3(BJ)": -59.9, "ωB97M-V in C-PCM": -76.1}, "energy_without_thermal_terms_by_ωB97M-V_kJ_per_mol": -130.9, "centre": "Si2", "centre's_charge": 1.11, "centre's_neighbours": [{"atoms": "Si2–Si5", "group": "SiH₄, which leaves", "length_ang": 4.118, "bond_order": 0, "charge": 0.57}, {"atoms": "Si2–O1", "group": "OH", "length_ang": 1.636, "bond_order": 0.81, "charge": -0.89, "hydrogen_bonds_accepted": 1}, {"atoms": "Si2–Si3", "group": "SiH₃", "length_ang": 2.353, "bond_order": 0.94, "charge": 0.35}, {"atoms": "Si2–Si4", "group": "SiH₃", "length_ang": 2.359, "bond_order": 0.93, "charge": 0.32}, {"atoms": "Si2–F8", "group": "F", "length_ang": 1.646, "bond_order": 0.59, "charge": -0.59, "hydrogen_bonds_accepted": 0}]}], "barrier": {"at_25_C_kJ_per_mol": {"ωB97M-V": 77.0, "PBE0-D3(BJ)": 83.3, "r²SCAN-D4": 75.9, "LC-ωPBE-D3(BJ)": 99.0, "ωB97M-V in C-PCM": 82.5}, "range_over_the_methods_kJ_per_mol": 23.1, "that_range_as_percent_of_ωB97M-V's_barrier": 30, "by_ωB97M-V_it_runs": "from the separate reactants to saddle 2", "its_parts_by_ωB97M-V_kJ_per_mol": {"energy_in_a_vacuum": -45.3, "the_continuum": 64.5, "zero_point_energy": 3.1, "thermal_enthalpy": 0.4, "minus_T_times_entropy": 54.4}, "the_same_rise_by_the_structures'_B3LYP-D4_kJ_per_mol": 101.8}, "rates": [{"celsius": 25, "barrier_by_ωB97M-V_kJ_per_mol": 77.0, "log10_of_the_rate_per_second_with_1_mol_per_L_of_etchant": {"ωB97M-V": -0.7, "PBE0-D3(BJ)": -1.8, "r²SCAN-D4": -0.5, "LC-ωPBE-D3(BJ)": -4.6, "ωB97M-V in C-PCM": -1.7}, "log10_of_the_dilute_rate_constant_from_the_separate_reactants_by_ωB97M-V_L_per_mol_s": -0.7}, {"celsius": 80, "barrier_by_ωB97M-V_kJ_per_mol": 87.5, "log10_of_the_rate_per_second_with_1_mol_per_L_of_etchant": {"ωB97M-V": -0.1, "PBE0-D3(BJ)": -1.0, "r²SCAN-D4": 0.1, "LC-ωPBE-D3(BJ)": -3.3, "ωB97M-V in C-PCM": -0.9}}], "another_path": {"mechanism": "associative: the centre takes a new group, and the bond breaks afterwards", "points": ["the reactants' complex", "saddle 1", "intermediate 1", {"point": "saddle 4", "what": "Between the two ends of its descents, Si2–Si5 breaks and H12 moves from O1 to Si5.", "unstable_mode_per_cm": "58i", "that_mode_mostly_changes": ["Si2–Si5", "Si5–H12"], "free_energy_at_25_C_kJ_per_mol": {"ωB97M-V": 84.9, "PBE0-D3(BJ)": 93.9, "r²SCAN-D4": 84.4, "LC-ωPBE-D3(BJ)": 110.7, "ωB97M-V in C-PCM": 90.5}, "energy_without_thermal_terms_by_ωB97M-V_kJ_per_mol": 23.0, "centre": "Si2", "centre's_charge": 1.08, "centre's_neighbours": [{"atoms": "Si2–Si5", "group": "SiH₃, which leaves", "length_ang": 3.669, "bond_order": 0.07, "charge": -0.26}, {"atoms": "Si2–O1", "group": "OH", "length_ang": 1.668, "bond_order": 0.71, "charge": -0.87, "hydrogen_bonds_accepted": 2, "angle_from_the_leaving_atom": 63}, {"atoms": "Si2–Si3", "group": "SiH₃", "length_ang": 2.355, "bond_order": 0.94, "charge": 0.34, "angle_from_the_leaving_atom": 74}, {"atoms": "Si2–Si4", "group": "SiH₃", "length_ang": 2.358, "bond_order": 0.93, "charge": 0.34, "angle_from_the_leaving_atom": 88}, {"atoms": "Si2–F8", "group": "F", "length_ang": 1.651, "bond_order": 0.59, "charge": -0.57, "hydrogen_bonds_accepted": 1, "angle_from_the_leaving_atom": 162}], "other_changing_bonds": [{"atoms": "O1–H12", "length_ang": 1.023, "bond_order": 0.66}, {"atoms": "Si5–H12", "length_ang": 2.281, "bond_order": 0.18}]}, "the products' complex"], "barrier_at_25_C_kJ_per_mol": {"ωB97M-V": 84.9, "PBE0-D3(BJ)": 93.9, "r²SCAN-D4": 84.4, "LC-ωPBE-D3(BJ)": 110.7, "ωB97M-V in C-PCM": 90.5}}, "net_reaction": {"about": "That bond's reaction with the neutral reagent, between separate molecules in the continuum with no explicit water, each at 1 mol/L but for water, which is pure. Against eight measured equilibria, ωB97M-V's net reactions are 28 kJ/mol (109%) too favourable for the four in which HF replaces a borate's OH, and 6 (47%) off on average for the rest. Against the NBS tables (Wagman et al., J. Phys. Chem. Ref. Data 11, Suppl. 2, 1982), ωB97M-V in SMD hydrates a lone HF 14 kJ/mol (43%) too weakly, and a water 4 kJ/mol (16%) too strongly, which by itself makes the side with HF too high.", "smiles": "F + O[Si]([SiH3])([SiH3])[SiH3] >> O[Si](F)([SiH3])[SiH3] + [SiH4]", "free_energy_at_25_C_kJ_per_mol": {"ωB97M-V": -133.3, "PBE0-D3(BJ)": -108.3, "r²SCAN-D4": -126.1, "LC-ωPBE-D3(BJ)": -116.9, "CCSD(T)": -126.3, "ωB97M-V in C-PCM": -134.7}, "energy_without_thermal_terms_by_ωB97M-V_kJ_per_mol": -126.2}, "starts_in_the_search": 8602, "series": ["Si–SiH₃, with OH or SiH₃ on the centre, in which what changes is the number of SiH₃ groups on the centre", "Si(OH)–SiH₃, with SiH₃ or GeH₃ on the centre, in which what changes is the number of GeH₃ groups on the centre", "M(OH) with three M′H₃ groups, one of which leaves, in which what changes is the elements M and M′", "Si(SiH₃)(OH)R–SiH₃, in which what changes is the group R on the centre", "Si(SiH₃)₂(OH)–SiH₃ with each etchant"], "structures_ang": {"the separate cluster": ["O 1.769 0.957 -0.796", "Si 0.400 0.199 -0.180", "Si 0.738 -2.098 -0.523", "Si 0.139 0.630 2.121", "Si -1.545 0.896 -1.312", "H 1.812 1.925 -0.749", "H 1.955 -2.570 0.191", "H -0.440 -2.839 0.001", "H 0.890 -2.403 -1.970", "H 1.317 0.153 2.893", "H -0.026 2.088 2.373", "H -1.073 -0.075 2.619", "H -1.761 2.358 -1.143", "H -2.724 0.178 -0.758", "H -1.449 0.602 -2.767"], "the reactants' complex": ["O 0.185 0.526 0.930", "Si -1.453 0.305 0.663", "Si -2.082 -1.918 1.116", "Si -2.035 0.773 -1.571", "Si -2.636 1.766 2.073", "F 4.155 1.390 0.143", "F 4.165 -0.747 0.954", "F 1.559 0.452 -2.746", "O 1.631 -1.647 0.823", "O 0.995 -2.046 -1.829", "O 1.786 1.824 -0.823", "H 0.760 -0.306 0.941", "H -1.695 -2.327 2.492", "H -1.450 -2.856 0.150", "H -3.560 -2.035 0.984", "H -3.518 0.863 -1.669", "H -1.457 2.068 -2.021", "H -1.574 -0.296 -2.496", "H -2.360 1.469 3.505", "H -2.260 3.181 1.809", "H -4.096 1.613 1.830", "H 1.667 1.074 -1.886", "H 4.170 0.292 0.562", "H 1.462 -1.867 -0.126", "H 2.574 -1.367 0.866", "H 0.033 -2.160 -1.866", "H 1.157 -1.154 -2.210", "H 1.173 1.436 -0.144", "H 2.705 1.695 -0.453"], "saddle 1": ["O 0.738 -0.920 0.170", "Si 0.219 -0.135 -1.234", "Si -2.018 0.549 -1.427", "Si 0.074 -2.123 -2.562", "Si 1.778 1.130 -2.442", "F -2.516 -0.222 2.213", "F 0.471 1.679 0.007", "F 0.767 1.475 3.802", "O -0.813 1.878 2.112", "O -1.168 -2.098 1.570", "O 2.330 0.081 2.133", "H 1.255 -0.405 0.842", "H -2.254 0.848 -2.871", "H -2.948 -0.562 -1.073", "H -2.435 1.745 -0.649", "H 1.402 -2.782 -2.759", "H -0.446 -1.847 -3.937", "H -0.819 -3.181 -1.996", "H 2.163 0.488 -3.734", "H 1.277 2.491 -2.778", "H 3.032 1.284 -1.652", "H -0.402 -1.716 1.047", "H -0.015 1.676 3.002", "H -0.299 1.796 1.221", "H -1.471 1.146 2.126", "H -1.942 -1.046 1.954", "H -0.777 -2.532 2.345", "H 1.822 0.613 2.791", "H 2.994 0.691 1.778"], "intermediate 1": ["O -0.568 -0.498 0.555", "Si -0.347 1.382 0.728", "Si 0.260 1.192 2.988", "Si 1.329 1.508 -0.915", "Si -2.572 1.874 0.148", "F -0.128 3.197 0.941", "F 2.292 -3.085 -0.987", "F -2.177 -1.526 2.007", "O 0.920 -2.240 -3.191", "O -1.288 -1.122 -2.006", "O 1.573 -1.962 1.003", "H -0.830 -0.750 -0.368", "H 1.587 1.832 3.220", "H 0.351 -0.201 3.510", "H -0.714 1.920 3.851", "H 1.751 0.204 -1.496", "H 2.554 2.153 -0.358", "H 0.886 2.367 -2.052", "H -3.392 0.695 -0.253", "H -3.280 2.527 1.287", "H -2.621 2.843 -0.986", "H 1.986 -2.584 -0.131", "H -1.484 -1.082 1.376", "H 1.458 -2.535 -2.425", "H 1.456 -1.556 -3.621", "H -0.498 -1.489 -2.476", "H -1.523 -0.319 -2.496", "H 2.262 -1.354 1.315", "H 0.758 -1.391 0.831"], "saddle 2": ["O -0.835 0.954 -0.814", "Si -0.539 -0.277 -1.898", "Si -2.518 -1.306 -2.669", "Si 1.152 -1.764 -1.191", "Si -2.051 -1.486 1.175", "F 0.170 3.224 2.123", "F 2.539 0.065 2.453", "F 0.067 0.577 -3.162", "O 0.219 0.617 2.753", "O 3.257 1.516 0.242", "O 0.952 2.847 -0.078", "H -1.180 0.536 0.022", "H -2.758 -2.576 -1.941", "H -2.385 -1.613 -4.119", "H -3.684 -0.404 -2.478", "H 1.747 -1.339 0.098", "H 0.586 -3.129 -1.046", "H 2.233 -1.817 -2.216", "H -3.521 -1.514 0.789", "H -1.704 -2.925 0.837", "H -2.222 -1.657 2.678", "H 1.536 0.284 2.570", "H 0.539 3.085 1.119", "H -0.369 0.136 2.122", "H 0.114 1.579 2.549", "H 3.451 0.915 -0.494", "H 3.069 0.930 1.007", "H 1.823 2.364 -0.004", "H 0.311 2.176 -0.427"], "intermediate 2": ["O -0.736 -0.120 -0.204", "Si -0.097 -1.022 -1.423", "Si -0.676 0.038 -3.441", "Si -0.650 -3.306 -1.235", "Si -1.076 -1.872 2.493", "F -0.522 3.099 2.139", "F 2.791 1.066 1.181", "F 1.541 -0.950 -1.306", "O 0.922 0.898 2.676", "O 1.990 2.573 -0.958", "O -0.572 2.569 -0.166", "H -0.781 -0.552 0.729", "H -2.152 -0.010 -3.614", "H -0.035 -0.658 -4.587", "H -0.233 1.456 -3.423", "H -0.167 -4.017 -2.449", "H -0.017 -3.919 -0.039", "H -2.125 -3.460 -1.150", "H -1.749 -1.541 3.815", "H -2.135 -2.799 1.923", "H -0.094 -2.922 2.983", "H 1.976 0.980 1.816", "H -0.557 2.886 1.081", "H 0.331 0.137 2.435", "H 0.364 1.706 2.566", "H 2.370 2.058 -0.213", "H 2.448 3.426 -0.938", "H 0.364 2.667 -0.502", "H -0.723 1.588 -0.187"], "saddle 3": ["O -1.269 0.421 -0.695", "Si -0.614 -0.590 -1.795", "Si 1.061 0.461 -3.080", "Si -0.033 -2.699 -0.893", "Si -2.698 -1.140 1.547", "F -0.227 2.183 2.614", "F 1.927 -0.365 0.378", "F -1.789 -0.939 -2.906", "O 0.724 -0.258 2.457", "O 2.388 2.270 -0.212", "O -0.214 2.613 0.304", "H -1.845 -0.113 0.152", "H 1.008 -0.086 -4.463", "H 2.417 0.205 -2.535", "H 0.838 1.930 -3.153", "H 1.273 -3.140 -1.455", "H 0.071 -2.696 0.587", "H -1.052 -3.713 -1.282", "H -3.834 -0.573 2.374", "H -3.265 -2.501 1.201", "H -1.756 -1.555 2.669", "H 1.392 -0.331 1.261", "H -0.239 2.413 1.501", "H -0.070 -0.826 2.434", "H 0.373 0.666 2.575", "H 2.376 1.312 0.002", "H 2.932 2.676 0.480", "H 0.754 2.574 0.059", "H -0.627 1.800 -0.123"], "the products' complex": ["O 0.251 -0.273 -0.216", "Si -0.128 -1.728 -0.861", "Si 1.353 -3.319 0.042", "Si -2.432 -2.202 -0.690", "Si -0.980 -0.153 2.848", "F 1.968 3.229 1.157", "F -0.292 3.565 1.126", "F 0.187 -1.661 -2.475", "O -1.103 1.874 -0.772", "O 2.468 1.390 -0.743", "O 0.832 2.471 -2.684", "H 0.201 0.739 2.798", "H 2.751 -2.823 -0.057", "H 1.236 -4.598 -0.706", "H 1.025 -3.567 1.469", "H -2.784 -2.502 0.721", "H -3.233 -1.037 -1.151", "H -2.769 -3.382 -1.529", "H -0.575 -1.550 2.564", "H -1.574 -0.094 4.209", "H -1.997 0.286 1.863", "H -0.542 2.147 -1.536", "H 0.842 3.403 1.153", "H -0.334 0.538 -0.396", "H -0.871 2.517 -0.058", "H 1.821 0.690 -0.516", "H 2.343 2.066 -0.035", "H 1.503 2.084 -2.066", "H 0.833 1.886 -3.456"], "saddle 4": ["O 0.202 0.039 0.382", "Si -0.166 -1.227 -0.638", "Si 0.859 -3.242 0.025", "Si -2.477 -1.347 -1.089", "Si -0.986 -1.630 2.916", "F -0.148 3.183 -2.441", "F 0.962 3.797 1.297", "F 0.559 -0.749 -2.042", "O -0.795 2.609 0.144", "O 2.494 1.654 0.220", "O 1.811 1.802 -2.373", "H -0.084 -0.285 1.309", "H -0.105 -4.073 0.788", "H 2.054 -2.967 0.863", "H 1.290 -4.009 -1.178", "H -3.108 -0.017 -0.879", "H -2.706 -1.771 -2.497", "H -3.113 -2.337 -0.184", "H -1.554 -0.857 4.099", "H -2.165 -2.563 2.687", "H -0.100 -2.593 3.694", "H 0.193 3.315 0.817", "H 0.708 2.592 -2.430", "H -0.517 1.663 0.206", "H -0.690 2.840 -0.807", "H 1.777 1.003 0.389", "H 2.170 2.469 0.649", "H 2.138 1.814 -1.427", "H 1.495 0.888 -2.497"]}, "run_times": ["search by a learned potential (OrbMol-v2) plus a model of solvation (29 atoms): 755 s on 32 vCPUs (AMD EPYC).", "convergence of saddles, with the descents to their ends, by B3LYP-D4 in C-PCM water, in PySCF, 4 runs (29 atoms): 779 to 1,913 s each on 8 vCPUs (AMD EPYC).", "relaxation of the lowest candidates by B3LYP-D4 in C-PCM water, in PySCF, 4 runs (29 atoms): 474 to 683 s each on 8 vCPUs (AMD EPYC, Intel Xeon).", "vibrations by B3LYP-D4 in C-PCM water, in PySCF, 8 runs (29 atoms): 510 to 819 s each on 32 vCPUs (AMD EPYC, Intel Xeon).", "search by a learned potential (OrbMol-v2) plus a model of solvation, 3 runs (12 to 15 atoms): 21 to 416 s each on 16 vCPUs (AMD EPYC, Intel Xeon).", "relaxation of the lowest candidates by B3LYP-D4 in C-PCM water, in PySCF, 5 runs (2 to 15 atoms): 12 to 141 s each on 4 vCPUs (AMD EPYC).", "vibrations by B3LYP-D4 in C-PCM water, in PySCF (15 atoms): 125 s on 16 vCPUs (AMD EPYC).", "vibrations by B3LYP-D4 in C-PCM water, in PySCF, 4 runs (2 to 14 atoms): 7 to 212 s each on 4 vCPUs (AMD EPYC).", "search by a learned potential (OrbMol-v2) plus a model of solvation, 2 runs (2 to 5 atoms): 11 to 16 s each on 4 vCPUs (AMD EPYC).", "def2-TZVPD single points in PySCF, in four functionals in SMD water, and in ωB97M-V also in C-PCM and a vacuum, 13 runs (2 to 29 atoms): 11 to 1,492 s each on 4 vCPUs (AMD EPYC, Intel Xeon)."]}